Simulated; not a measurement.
{"formula": "YMgB14", "space_group": "Imma", "property": "orbital make-up of the electronic states", "method": {"name": "r²SCAN, with Löwdin's projections of the states", "program": "our DFT code", "known_error": "In our tests on 61 crystals, our DFT code and VASP agreed within 0.05 eV on a centre and 1 point on a share nine times in ten, but another choice of orbitals often changes a share by 10 to 60% of itself, and typically moves a centre by 0.1 eV, or by 0.3 for an early metal's d and 0.7 for a metal's p."}, "notes": ["Our DFT code projects the states on free atoms' orbitals, made orthogonal by Löwdin's method, and our own script averages over energy, so counts and shares are approximate.", "A shell's centre is the mean energy of the middle 80% of its filled states, over all its element's atoms, and its marks are the means around their 10% and 90% points. Its count includes its share of the bonds, so a formally empty shell has one too.", "Energies are from the Fermi level, and states are counted down to −17 eV. A shell may have gaps between its marks, so its centre is a mean and needn't be a level. Weight in a distant band can pull a mark far out, and the centre too.", "Densities of states are of both spins, and are converged to about 5%, except beside narrow peaks and in dips. Those at the Fermi level are averaged over about 0.1 eV, so beside a steep edge they take in its tail.", "The rest of the states lies in shells that aren't named, such as most elements' outer s, or in no orbital, as between the atoms. Most metals' empty p shells aren't projected on, so their neighbours' counts and shares take in part of that weight.", "The d shell of Y is wide enough to take in part of the neighbours' states, so its weight in the filled states and at the Fermi level can be too high."], "values": {"filled_shells": {"Y 4d": {"electrons_per_atom": 1.9, "centre_eV": -4.86, "lower_mark_eV": -10.6, "upper_mark_eV": -0.3}, "B 2p": {"electrons_per_atom": 2.4, "centre_eV": -6.5, "lower_mark_eV": -12.1, "upper_mark_eV": -3.1}}, "states_at_the_fermi_level_per_eV_per_atom": 0.11, "mean_states_per_eV_per_atom_in_ranges_from_the_fermi_level": {"−1.5 to 0 eV": 0.042, "−0.3 to 0 eV": 0.084, "0 to 0.3 eV": 0.14, "0 to 1.5 eV": 0.17}, "shares_at_the_fermi_level_percent": {"B 2p": 47, "Y 4d": 45, "the rest": 9}, "states_at_the_fermi_level_per_eV_per_atom_of_its_element": {"Y 4d": 0.78, "B 2p": 0.058}}, "structure": {"cell": {"a": 5.928, "b": 10.625, "c": 8.242}, "sites": [["Y", "4e", 0, 0.25, 0.6417], ["Mg", "4c", 0.25, 0.25, 0.25], ["B", "8h", 0, 0.0842, 0.1704], ["B", "8h", 0, 0.1363, 0.3753], ["B", "8h", 0, 0.1668, 0.9698], ["B", "16j", 0.1593, 0.061, 0.839], ["B", "16j", 0.248, 0.0769, 0.0466]], "relaxed_in": "r²SCAN", "starting_structure": "a calculated one from the Alexandria database"}, "ground_state": {"method": "r²SCAN", "program": "our DFT code", "energy_above_hull_meV_per_atom": 41, "magnetic_order": "none"}, "notes_on_the_results": {"notes": ["Within 1.5 eV of the Fermi level the density of states, per eV and atom and averaged over about 0.1 eV, is highest (0.27) at the upper end of that range. Within 1.5 eV of the Fermi level it is lowest (0.005) at the lower end of that range.", "The remaining notes are on the crystal's structure and ground state.", "The ground state's Fermi level lies about 1.6 eV above a gap of about 0.6 eV, with 2 electrons between them for every 32 atoms."]}, "run_times": {"this_property": ["Our DFT code, r²SCAN single point with density of states (32 atoms, 8×8×8 k-mesh, 14×14×14 k-mesh for the density of states): 98 s on 16 vCPUs (AMD EPYC)."]}}